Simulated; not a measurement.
{"formula": "MgNi4Sn5", "space_group": "C2/m", "property": "plasma frequency and Fermi velocity", "method": {"name": "r²SCAN", "program": "The DFT code and BoltzTraP2 26.3.1", "known_error": "In our tests on 28 metals, its plasma frequencies missed the measured ones by 13% in the median and were mostly too high, most of all in the magnets Fe and FeSn, at 1.7 and 2.6 times the measured."}, "notes": ["BoltzTraP2 interpolated the bands from 2269 irreducible k-points. The sums over the Fermi surface are at 300 K, without spin–orbit coupling. The plasma frequency is Drude's, unscreened. All electrons are taken to have one mean free path λ, which isn't calculated. Correlations that make electrons heavier are left out.", "The remaining notes are on the crystal's structure and ground state.", "r²SCAN puts grey tin, the reference for Sn, about 0.1 eV per atom too far below white tin, the metal (against the real difference in Mehl et al., arXiv:2010.07168). So a metal's formation energy can be about 0.1 eV too high for each Sn atom, as our fit to measured intermetallics also finds, with a wide scatter. That changes its energy above the hull only where elemental Sn is a competing phase."], "structure": {"cell": {"a": 12.906, "b": 4.391, "c": 6.294, "beta": 91.61}, "sites": [["Mg", "2a", 0, 0, 0], ["Ni", "4i", 0.1658, 0, 0.752], ["Ni", "4i", 0.4924, 0, 0.2535], ["Sn", "2c", 0, 0, 0.5], ["Sn", "4i", 0.3313, 0, 0.5094], ["Sn", "4i", 0.3363, 0, 0.9892]], "relaxed_in": "r²SCAN", "starting_structure": "a calculated one from the Alexandria database"}, "values": {"plasma_frequency_eV": 4.11, "rms_fermi_velocity_1e5_m_per_s": 5.75, "resistivity_times_mean_free_path_1e-16_ohm_m2": 17.9, "lowest_plasma_frequency_eV": 3.76, "highest_plasma_frequency_eV": 4.31, "resistivity_times_mean_free_path_along_best_axis_1e-16_ohm_m2": 16.3, "resistivity_times_mean_free_path_along_worst_axis_1e-16_ohm_m2": 20.6}, "ground_state": {"method": "r²SCAN", "program": "dft", "energy_above_hull_meV_per_atom": 94, "magnetic_order": "none"}, "notes_on_the_results": {"notes": ["The plasma frequency is 4.31 eV along b, 4.23 at 2° from the normal to the ab plane and 3.76 at 2° from a, with a root mean square of 4.11. On their own k-mesh, these sums have 0.35 states per eV and atom at the Fermi level.", "The resistivity times λ is 16.3 × 10⁻¹⁶ Ω m² along b, 17.3 along c and 20.6 along a, with a harmonic mean of 17.9."]}, "run_times": {"this_property": ["r²SCAN single point with band energies, 8 runs (10 atoms, 270 k-points): from 11 s (bands at 320 k-points) to 29 s (bands at 1,134 k-points) on 16 vCPUs, summing to 2.5 min.", "BoltzTraP2, band interpolation and Boltzmann transport, 4 runs (10 atoms, 5 bands): from 8 s (124 irreducible k-points) to 30 s (2,269 irreducible k-points) on 4 vCPUs (Intel Xeon), summing to 63 s.", "Together these used 43 vCPU-minutes."]}}